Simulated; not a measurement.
{"formula": "Ba3SrFe2O9", "space_group": "P-3m1", "property": "refractive index and optical absorption", "method": {"name": "r²SCAN+U by independent particles, moved to HSE06's gap, without excitons, local fields, phonons or spin–orbit coupling", "program": "dft", "known_error": "We have no test on magnets, and in our tests on 54 other crystals with direct gaps over 1.2 eV, it missed the refractive index measured below the gap by 3% on average."}, "notes": ["HSE06 can hold up moments and open a false gap in a compound that is really a metal, as many with one d electron or a mixed valence are.", "The onsets share the error of HSE06's gap. In our tests on 44 magnetic insulators of 3d metals, HSE06 missed the measured gap, mostly an edge of absorption, by 0.7 eV on average, and was usually too wide.", "The remaining notes are on the crystal's structure and ground state.", "In our tests on oxides, the gap in r²SCAN with a U missed measured ones by 0.5 eV on average, and was about as often too wide as too narrow.", "r²SCAN+U can choose the wrong magnetic order, or give one to a crystal that really has none."], "caution": "Some of these results are doubtful; see the notes after them.", "structure": {"cell": {"a": 5.74, "c": 7.339}, "sites": [["Ba", "1a", 0, 0, 0], ["Ba", "2d", "1/3", "2/3", 0.301], ["Sr", "1b", 0, 0, 0.5], ["Fe", "2d", "1/3", "2/3", 0.8399], ["O", "3e", 0.5, 0, 0], ["O", "6i", 0.1839, 0.8161, 0.7034]], "relaxed_in": "r²SCAN+U (U = 2.5 eV on Fe)", "starting_structure": "a calculated one from the Alexandria database"}, "values": {"refractive_index_at_long_wavelengths": 2.7, "electronic_permittivity": 7.3, "refractive_index_at_589_nm": 4.25, "refractive_index_at_589_nm_by_polarisation": {"across c": 4.24, "along c": 4.27}, "birefringence_at_long_wavelengths": 0.023, "birefringence_at_589_nm": 0.035, "abbe_number": null, "onset_of_direct_absorption_at_1_per_μm_eV": 1.68, "onset_above_band_gap_eV": 0.23, "onset_of_direct_absorption_at_10_per_μm_eV": 2.04, "direct_absorption_at_589_nm_per_μm": 29, "efficiency_of_an_ideal_solar_cell_0.5_μm_thick_by_direct_absorption_percent": 24.4}, "ground_state": {"method": "r²SCAN+U", "program": "dft", "energy_above_hull_meV_per_atom": 86, "magnetic_order": "antiferromagnetic"}, "notes_on_the_results": {"notes": ["Every transition is moved up by 0.96 eV, which makes the least direct gap 1.65 eV, as in HSE06. The band gap in HSE06 is 1.46 eV, and without phonons nothing is absorbed between the two.", "The transition across r²SCAN+U's least direct gap is forbidden or nearly so: its Kane energy 2|p|²/m is under 0.01 eV. The first transition at that point whose mean Kane energy is 1 eV or more lies 0.40 eV higher.", "The polarisations' onsets lie close together: their spread, from where one reaches 1 per μm to where all do, is 0.02 eV.", "Up to 9 eV, the mean ε₂, smoothed by 0.1 eV, has 5 peaks, of which the lowest in energy and the most prominent are 13 at 2.2 eV, 5.0 at 3.1 eV, 8.6 at 4.6 eV and 2.8 at 6.4 eV.", "Light of 589 nm lies above the direct gap, so the index there is the real part of a complex one, which we haven't tested and which can change fast with the wavelength. The mean index doesn't rise from 656 nm to 486, where it is 3.62 and 2.01, so it has no Abbe number.", "Sunlight (AM1.5G) offers 30.5 mA/cm² above the band gap of 1.46 eV, of which a film 500 nm thick on a mirror, with no reflection at its front, absorbs 22.9 by direct transitions. With only the radiative loss of a perfect absorber with that gap, a film's efficiency would be 24.4%. That is as uncertain as the absorption near the edge.", "The shift exceeds the gap that it corrects, so the strength of the absorption near the edge is uncertain. Where that absorption is strong, the index is uncertain too, even at long wavelengths. In a magnet one shift for all transitions is crude, and those within an ion's own shell, which colour many such crystals, are missing."]}, "run_times": {"this_property": ["HSE06 single point with band energies (30 atoms, 36 k-points, bands at 3 k-points, spin-polarised): 91 s on 16 vCPUs (AMD EPYC).", "r²SCAN+U single point with independent-particle optics (30 atoms, 144 k-points, 276 bands, k·p interpolation between the k-points, spin-polarised): 76 s on 16 vCPUs (AMD EPYC).", "r²SCAN+U single point with independent-particle optics (30 atoms, 144 k-points, 1 k-point for the optics, 99 empty bands, spin-polarised): 38 s on 16 vCPUs (AMD EPYC).", "Together these used 55 vCPU-minutes."]}}